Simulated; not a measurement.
{"formula": "YNbO4", "space_group": "P2/c", "property": "dielectric response", "method": {"name": "r²SCAN perturbation theory, at 0 K", "program": "dft", "known_error": "In our tests against measurements, in r²SCAN, electronic permittivities under 5, in transition metals' compounds, were typically 10% off (4 crystals), and static ones under 20 were 4% off (85, mostly measured at room temperature)."}, "notes": ["The indices and the reflectance, at normal incidence, hold well below the gap and above the vibrations, and the polarisability is by Clausius and Mossotti's relation. A single permittivity is a mean over directions, and the single index and the reflectance follow from the mean electronic permittivity. The principal indices are listed lowest first, and the birefringence is their spread.", "Tensors have x along a and y in the plane of a and b, and a Born tensor is that of the atom at its site's listed position, with a row for each direction of the field. An element's sites are numbered in the structure's order.", "The listed frequencies are harmonic, at Γ and transverse, with each degenerate set given once. Stability away from Γ wasn't calculated.", "The remaining notes are on the crystal's structure and ground state.", "In a wide-gap oxide of Ti, V, Nb, Ta, Mo or W, the gap in r²SCAN is typically 0 to 15% below the measured edge of absorption, by our tests."], "caution": "Some of these results are doubtful; see the notes after them.", "values": {"static_permittivity": 16.6, "electronic_permittivity": 4.55, "ionic_permittivity": 12.0, "refractive_index": 2.13, "principal_refractive_indices": [2.105, 2.109, 2.183], "birefringence": 0.078, "reflectance_below_the_gap": 0.131, "electronic_polarisability_Å3_per_formula_unit": 9.48, "static_permittivity_tensor": [[20.3, 0, 2.7], [0, 14.3, 0], [2.7, 0, 15.1]], "electronic_permittivity_tensor": [[4.71, 0, 0.13], [0, 4.45, 0], [0.13, 0, 4.49]], "born_charges_e": [{"site": "Y", "mean": 4.23, "tensor": [[4.8, 0, 0.17], [0, 3.86, 0], [0.14, 0, 4.03]]}, {"site": "Nb", "mean": 5.53, "tensor": [[5.53, 0, 0.24], [0, 5.6, 0], [0.39, 0, 5.47]]}, {"site": "O1", "mean": -2.45, "tensor": [[-2.59, -1.08, -0.86], [-1.17, -2.6, -0.4], [-0.95, -0.39, -2.15]]}, {"site": "O2", "mean": -2.43, "tensor": [[-2.57, 0.25, 0.66], [0.24, -2.13, -0.55], [0.68, -0.5, -2.6]]}], "infrared_active_frequencies_cm-1": [182, 182, 194, 206, 239, 276, 290, 317, 392, 411, 535, 546, 596, 659, 779], "permittivity_that_each_adds": [0.9, 0.29, 0.29, 3.18, 1.24, 1.3, 0.55, 0.03, 1.09, 0.98, 0.08, 0.83, 0.48, 0.73, 0.06], "other_optical_frequencies_cm-1": [138, 145, 164, 182, 200, 208, 243, 306, 329, 364, 397, 417, 482, 485, 645, 661, 692, 805], "highest_polar_longitudinal_frequency_cm-1": 842}, "measured": ["Measured on YNbO4 (M fergusonite (monoclinic), C2/c): highest zone-centre phonon 832 cm⁻¹ (Raman-active modes only, Raman spectroscopy).", "Measured on YNbO4 (M fergusonite (monoclinic), C2/c): highest zone-centre phonon 815 cm⁻¹ (powder, Raman-active modes only, Raman spectroscopy)."], "structure": {"cell": {"a": 5.106, "b": 5.43, "c": 5.313, "beta": 95.66}, "sites": [["Y", "2e", 0, 0.2408, 0.25], ["Nb", "2f", 0.5, 0.7039, 0.25], ["O", "4g", 0.2533, 0.0792, 0.5948], ["O", "4g", 0.2639, 0.4401, 0.9802]], "relaxed_in": "r²SCAN", "starting_structure": "a calculated one from the Alexandria database"}, "ground_state": {"method": "r²SCAN", "program": "dft", "energy_above_hull_meV_per_atom": 0, "magnetic_order": "none"}, "notes_on_the_results": {"notes": ["The k-mesh may be coarse for the vibrations. It wasn't refined further, since a small error in their forces would change the static permittivity by under 4%.", "Of the 12.0 that the ions add to the mean permittivity, 3.18 comes from the vibration at 206 cm⁻¹ (kinetic energy 55% O and 39% Y), 1.30 from that at 276 cm⁻¹ (78% O and 20% Y) and 1.24 from that at 239 cm⁻¹ (91% O). The lowest vibration that adds 0.1 or more is at 182 cm⁻¹ (81% O and 14% Y), and adds 0.90. The polar vibrations' mean frequency, weighted by what each adds and taken over inverse squares, is 257 cm⁻¹.", "The lowest optical vibration's kinetic energy is 43% Nb, 29% Y and 29% O, and the highest one's 94% O.", "The structure's symmetry forbids piezoelectricity."]}, "run_times": {"this_property": ["r²SCAN DFPT Γ-point phonons, permittivity and Born charges with their ground state (12 atoms, 72 k-points, further k-points of its own for the field's response): 20 s on 16 vCPUs (AMD EPYC)."]}}